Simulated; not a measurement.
{"formula": "Ag2Au7Al2", "space_group": "Imm2", "property": "plasma frequency and Fermi velocity", "method": {"name": "r²SCAN", "program": "The DFT code and BoltzTraP2 26.3.1", "known_error": "In our tests on 28 metals, its plasma frequencies missed the measured ones by 13% in the median and were mostly too high, most of all in the magnets Fe and FeSn, at 1.7 and 2.6 times the measured."}, "notes": ["BoltzTraP2 interpolated the bands from 3449 irreducible k-points. The sums over the Fermi surface are at 300 K, without spin–orbit coupling. The plasma frequency is Drude's, unscreened. All electrons are taken to have one mean free path λ, which isn't calculated. Correlations that make electrons heavier are left out."], "structure": {"cell": {"a": 4.103, "b": 13.122, "c": 7.08}, "sites": [["Ag", "2a", 0, 0, 0], ["Ag", "2b", 0, 0.5, 0.2038], ["Au", "2a", 0, 0, 0.396], ["Au", "4d", 0, 0.1577, 0.7014], ["Au", "4d", 0, 0.3458, 0.4864], ["Au", "4d", 0, 0.3506, 0.9098], ["Al", "4d", 0, 0.1978, 0.2009]], "relaxed_in": "r²SCAN", "starting_structure": "a calculated one from the Alexandria database"}, "values": {"plasma_frequency_eV": 6.2, "rms_fermi_velocity_1e5_m_per_s": 9.61, "resistivity_times_mean_free_path_1e-16_ohm_m2": 12.9, "lowest_plasma_frequency_eV": 5.62, "highest_plasma_frequency_eV": 6.6, "resistivity_times_mean_free_path_along_best_axis_1e-16_ohm_m2": 11.8, "resistivity_times_mean_free_path_along_worst_axis_1e-16_ohm_m2": 15.6}, "ground_state": {"method": "r²SCAN", "program": "dft", "energy_above_hull_meV_per_atom": 37, "magnetic_order": "none"}, "notes_on_the_results": {"notes": ["The plasma frequency is 6.60 eV along a, 6.34 along c and 5.62 along b, with a root mean square of 6.20. On their own k-mesh, these sums have 0.28 states per eV and atom at the Fermi level.", "The resistivity times λ is 11.8 × 10⁻¹⁶ Ω m² along a, 12.1 along c and 15.6 along b, with a harmonic mean of 12.9."]}, "run_times": {"this_property": ["r²SCAN single point with band energies, 13 runs (11 atoms, 240 k-points): from 9 s (bands at 77 k-points) to 46 s (bands at 862 k-points) on 16 vCPUs (AMD EPYC), summing to 6.9 min.", "BoltzTraP2, band interpolation and Boltzmann transport, 4 runs (11 atoms, 6 bands): from 8 s (77 irreducible k-points) to 16 s (1,272 irreducible k-points) on 4 vCPUs (AMD EPYC), summing to 44 s.", "BoltzTraP2, band interpolation and Boltzmann transport (11 atoms, 6 bands, 3,449 irreducible k-points): 51 s on 32 vCPUs (AMD EPYC).", "Together these used 2.4 vCPU-hours."]}}